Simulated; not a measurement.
{"formula": "BaZn2O3", "space_group": "Immm", "property": "point defect", "of": {"defect": "Cl on O's site", "site": ["O", "2c", 0.5, 0.5, 0]}, "method": {"name": "HSE06 supercell at one k-point, with the atoms held where r²SCAN left them after a search in PBEsol, and corrected for its size", "program": "VASP 6.6.1, with our DFT code for the band gap and the permittivities, and pydefect 0.10.1 for the correction", "known_error": "Twenty donors' levels were 0.13 eV from measured ones on average, but the eight deeper than 0.1 eV were 0.3 off and the worst 1.2."}, "notes": ["Only the nearest neighbours are listed, so longer bonds may be left out.", "The remaining notes are on the crystal's structure and ground state.", "The gap of an oxide of Zn, Cd, In or tetravalent Sn in r²SCAN is often half the real one."], "caution": "Some of these results are doubtful; see the notes after them.", "structure": {"cell": {"a": 3.531, "b": 4.31, "c": 10.47}, "sites": [["Ba", "2a", 0, 0, 0], ["Zn", "4i", 0, 0, 0.3111], ["O", "2c", 0.5, 0.5, 0], ["O", "4j", 0.5, 0, 0.2146]], "relaxed_in": "r²SCAN", "starting_structure": "a calculated one from the Alexandria database"}, "values": {"host_band_gap_eV": 3.15, "stable_charges": [1, 0], "transition_levels": [{"charges": "+1/0", "above_valence_band_eV": 3.15, "below_conduction_band_eV": 0.0, "kind": "shallow donor"}]}, "ground_state": {"method": "r²SCAN", "program": "our DFT code", "energy_above_hull_meV_per_atom": 23, "magnetic_order": "none"}, "notes_on_the_results": {"notes": ["Charges from +1 to −1 were calculated, in a supercell of 54 atoms whose images lie 9.9 Å apart. There, at one mean-value k-point, away from Γ, VASP relaxed ten defect structures with PBEsol, and then, with r²SCAN, the best at each charge that the defect held. A relaxation stops, often at its first step in the second functional, once it is predicted to gain under 4 meV more in the first or 8 meV in the second, and that gain is counted. One that runs out of steps may have up to 50 meV left. The size correction (after Kumagai and Oba) uses a static permittivity of 16 to 39 by axis. Of two sites it is on the one that is lowest at a charge of +1, by 0.12 eV in PBEsol. Its other charges were started only there, and on another site its levels may differ.", "VASP then ran HSE06 on two of the defect's structures and on the perfect cell, with the atoms held. Those are the states that were stable in r²SCAN or might become so, and the hybrid hasn't tested any other charge. The valence-band top is the perfect cell's highest level, moved by r²SCAN's step from its k-point to the true top, and the gap of 3.2 eV is HSE06's by our DFT code.", "As the Fermi level rises through the gap, the defect's charge goes from +1 to 0. (+1/0) is shallow: no deeper state of its electron was found, and a hydrogen-like model with a calculated band mass of 0.32 free-electron masses binds it by under 0.01 eV. No negative state was found to be stable in the gap.", "Counting from the valence-band top, the study from r²SCAN's energies, in the same gap, has (+1/0) shallow, under 0.01 eV from the conduction-band bottom by a hydrogen-like model.", "At a charge of +1, it has 2 Zn at 2.27 Å and 4 Ba at 2.99 Å, where O had 2 Zn at 1.98 Å and 4 Ba at 2.79 Å.", "In HSE06 some of the charge is in a band at a charge of 0, so that state is left out.", "At a charge of −1 the extra electrons spread widely from each of the search's usual starting structures that settled in PBEsol, whose conduction band lies too low. So three distorted starting structures were relaxed again at a k-point where that band lies 0.47 eV higher. None gave a settled structure with those electrons localised in the gap. A DX centre isn't ruled out.", "These further numbers aren't settled. A state at a charge of 0 isn't counted, since some of the charge is in a band. If it is counted, then by HSE06's own states, at +1 and 0, (+1/0) lies 0.42 eV inside the conduction band. The energy of so spread an electron depends on the cell. At its one k-point, the perfect crystal's lowest empty level lies 0.81 eV above the conduction-band bottom, and the electron gains up to 0.18 eV by exchange with itself.", "A shallow level's depth isn't the hybrid's own, since the model takes its mass and permittivity from the study in r²SCAN. HSE06 often makes so wide a gap too narrow, by a few tenths of an eV or, in the widest, by over 2 eV, so levels may lie further from one edge or both than is given, and one just inside the true gap may be missed."]}, "run_times": {"this_property": ["Our DFT code, r²SCAN single point (6 atoms, 128 k-points): 3 s on 4 vCPUs (AMD EPYC 9R14).", "Our DFT code, HSE06 single point (6 atoms, 128 k-points): 16 s on 16 vCPUs (AMD EPYC).", "Our DFT code, r²SCAN single point with band energies (6 atoms, 243 k-points, bands at 4 k-points): 7 s on 4 vCPUs (Intel Xeon).", "Our DFT code, r²SCAN DFPT Γ-point phonons, permittivity and Born charges with their ground state (6 atoms, 200 k-points, further k-points of its own for the field's response): 15 s on 16 vCPUs (AMD EPYC).", "pydefect, finite-size charge corrections, 10 runs: 2 to 3 s each on 4 vCPUs (AMD EPYC), summing to 21 s.", "Its runs, timed or not, include those on the perfect crystal, and the semilocal search for the defect's structures."]}}